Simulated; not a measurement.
{"formula": "BiCoO3", "space_group": "Pnma", "property": "orbital make-up of the electronic states", "method": {"name": "r²SCAN+U (U = 2.3 eV on Co), with Löwdin's projections of the states", "program": "our DFT code", "known_error": "In our tests on eleven compounds of Cr to Ni, VASP's U, which acts on other orbitals than our DFT code's, gave the d states 1 to 9 points more of the valence edge, in one made the lowest empty state another band's, and moved the d states' centre up by up to 0.4 eV and the anion's p down by up to 0.6 in the five where those were compared, while another choice of orbitals often changes a share by 10 to 60% of itself."}, "notes": ["Our DFT code projects the states on free atoms' orbitals, made orthogonal by Löwdin's method, and our own script averages over energy, so counts and shares are approximate.", "A shell's centre is the mean energy of the middle 80% of its filled states, over all its element's atoms, and its marks are the means around their 10% and 90% points. Its count includes its share of the bonds, so a formally empty shell has one too.", "What a shell has below the lowest energy that is counted, as in the 2s bands of N, O and F, is left out, so its count can be short.", "Energies are from the valence-band top, and states are counted down to −12 eV, or −17 for Bi 6s. A shell may have gaps between its marks, so its centre is a mean and needn't be a level. Weight in a distant band can pull a mark far out, and the centre too.", "The U lowers the filled states of the shell that it acts on and raises the empty ones, so these figures depend on its size.", "The shares of the highest filled and the lowest empty state are means over any states that are degenerate with them. Those within 0.3 eV can differ, since a flatter band nearby can outweigh that state.", "The rest of the states lies in shells that aren't named, such as most elements' outer s, or in no orbital, as between the atoms. Most metals' empty p shells aren't projected on, so their neighbours' counts and shares take in part of that weight.", "These states are calculated without spin–orbit coupling, which would split Bi 6p.", "The remaining notes are on the crystal's structure and ground state.", "In our tests on oxides, the gap in r²SCAN with a U missed measured ones by 0.5 eV on average, and was about as often too wide as too narrow.", "r²SCAN+U can choose the wrong magnetic order, or give one to a crystal that really has none."], "caution": "The crystal's structure or ground state is in some doubt; see the notes after the results.", "structure": {"cell": {"a": 5.529, "b": 7.914, "c": 5.389}, "sites": [["Bi", "4c", 0.0486, 0.25, 0.4982], ["Co", "4a", 0, 0, 0], ["O", "4c", 0.4695, 0.25, 0.5957], ["O", "8d", 0.2078, 0.5405, 0.6813]], "relaxed_in": "r²SCAN+U (U = 2.3 eV on Co)", "starting_structure": "a calculated one from the Materials Project"}, "values": {"filled_shells": {"Bi 6s": {"electrons_per_atom": 1.8, "centre_eV": -8.62, "lower_mark_eV": -10.4, "upper_mark_eV": -0.9}, "Bi 6p": {"electrons_per_atom": 1.3, "centre_eV": -4.18, "lower_mark_eV": -6.3, "upper_mark_eV": -2.0}, "Co 3d": {"electrons_per_atom": 6.8, "centre_eV": -5.07, "lower_mark_eV": -7.1, "upper_mark_eV": -1.6}, "O 2p": {"electrons_per_atom": 5.1, "centre_eV": -3.13, "lower_mark_eV": -6.2, "upper_mark_eV": -1.0}}, "shares_within_0.3_eV_of_the_valence_band_top_percent": {"O 2p": 73, "Bi 6s": 14, "Co 3d": 10, "Bi 6p": 1, "the rest": 2}, "shares_within_0.3_eV_of_the_conduction_band_bottom_percent": {"Co 3d": 83, "O 2p": 13, "Bi 6p": 2, "Bi 6s": 1, "the rest": 1}, "shares_of_the_highest_filled_state_percent": {"O 2p": 78, "Bi 6s": 15, "Co 3d": 6, "the rest": 2}, "shares_of_the_lowest_empty_state_percent": {"Co 3d": 89, "O 2p": 6, "Bi 6p": 4, "the rest": 1}}, "ground_state": {"method": "r²SCAN+U", "program": "our DFT code", "energy_above_hull_meV_per_atom": 102, "magnetic_order": "antiferromagnetic", "kind_of_order_is_decided_in_this_method": false}, "notes_on_the_results": {"notes": ["The remaining notes are on the crystal's structure and ground state.", "Another structure of this formula, one from the Materials Project in space group P4mm, lies 59 meV per atom below the crystal.", "The electrons with a U may settle in several states, and this is the lowest that a search found in this cell."]}, "run_times": {"this_property": ["Our DFT code, r²SCAN+U single point with density of states (20 atoms, 100 k-points, 770-point k-mesh for the density of states, spin-polarised): 1.8 min on 16 vCPUs (AMD EPYC)."]}}